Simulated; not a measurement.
{"formula": "MgAg7In2Sn2", "space_group": "I4/mmm", "property": "Mössbauer parameters", "of": {"nucleus": "119Sn"}, "method": {"name": "r²SCAN", "program": "dft", "known_error": "In our tests its isomer shifts missed 27 measured ones by 0.12 mm/s on average, and its splittings were typically a quarter off, and too large for tin(II)."}, "notes": ["The parameters are for atoms at rest. Velocities are for the γ ray of 23.87 keV. The splitting has the sign of eQVzz, for the excited level's tabulated quadrupole moment Q of −132 mb (Stone, IAEA, INDC(NDS)-0833, 2021).", "The isomer shift is against CaSnO₃ or SnO₂, from the density at the nucleus by a straight line that is fitted to the measured shifts of 27 sites. How well it ranks similar crystals hasn't been tested.", "Spin–orbit coupling is left out, which can move the gradients at and beside In and Sn. In our tests it moved some heavy elements' by next to nothing, and Bi's in Bi₂Se₃ by over half.", "The remaining notes are on the crystal's structure and ground state.", "r²SCAN puts grey tin, the reference for Sn, about 0.1 eV per atom too far below white tin, the metal (against the real difference in Mehl et al., arXiv:2010.07168). So a metal's formation energy can be about 0.1 eV too high for each Sn atom, as our fit to measured intermetallics also finds, with a wide scatter. That changes its energy above the hull only where elemental Sn is a competing phase."], "structure": {"cell": {"a": 3.979, "c": 31.406}, "sites": [["Mg", "2a", 0, 0, 0], ["Ag", "2b", 0, 0, 0.5], ["Ag", "4e", 0, 0, 0.2707], ["Ag", "8g", 0, 0.5, 0.0689], ["In", "4e", 0, 0, 0.3623], ["Sn", "4e", 0, 0, 0.1821]], "relaxed_in": "r²SCAN", "starting_structure": "a calculated one from the Alexandria database"}, "values": {"sites": {"Sn": {"isomer_shift_mm_per_s": 2.65, "quadrupole_splitting_mm_per_s": 0.64, "Vzz_1e21_V_per_m2": -7.71, "asymmetry": 0.02, "Vzz_axis": "along c (towards a neighbouring Ag)"}}}, "ground_state": {"method": "r²SCAN", "program": "dft", "energy_above_hull_meV_per_atom": 123, "magnetic_order": "none"}, "notes_on_the_results": {"notes": ["At Sn, a coarser mesh of k-points changes the quadrupole splitting by 0.07 mm/s.", "By Löwdin's projections, Sn's valence shell holds 1.60 s and 2.61 p electrons, of which the p orbital along the axis of Vzz holds 0.99 electrons, and the two across it 0.81 each on average. These counts move charge from anions to cations, so they compare only between sites with like neighbours, and to about 0.03 electron. In our tests an imbalance of under 0.2 electron followed the gradient poorly. In a few test crystals an s electron was worth about +3.6 mm/s of shift, and a p electron −0.4.", "The remaining notes are on the crystal's structure and ground state.", "The crystal's relaxation began in space group C2/m with 12 atoms in the primitive cell, and ended within 0.03 Å of the higher symmetry of space group I4/mmm."]}, "run_times": {"this_property": ["r²SCAN single point with electric field gradients, 2 runs (12 atoms): 32 s (405 k-points) and 46 s (864 k-points) on 16 vCPUs (Intel Xeon).", "r²SCAN single point (12 atoms, 405 k-points): 17 s on 16 vCPUs (AMD EPYC).", "Together these used 25 vCPU-minutes."]}}